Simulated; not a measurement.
{"property": "core-level binding energies and their shifts (XPS)", "surface": "bare TiN(100)", "species": "NMe3 (trimethylamine), adsorbed whole. Its N is bonded to 1 Ti of the surface.", "structure_from": "r²SCAN+rVV10 in our DFT code relaxed it, after a search with a learned potential. It's the lowest structure found in which the adsorbate stays whole, and its reactions, which may lead lower, weren't searched for. In that functional it lies at -1.12 eV from the clean slab and the free adsorbate.", "series": ["Core levels after adsorption of ammonia and the methylamines on bare TiN(100), changing the number of methyl groups", "Core levels after adsorption of NMe3 on the bare (100) faces of cubic nitrides and carbides, changing the compound", "Core levels after adsorption of NMe3 on the metals, nitrides and oxides that meet in selective deposition, changing the surface"], "slab": "The slab was cut from the bulk crystal, with 4 atomic layers. The lowest 2 are held at the bulk's places. Here its cell has 52 Ti, 53 N, 3 C and 9 H in all, on 1.16 nm², which makes 0.86 of the added species per nm².", "definition": "A binding energy is the energy that takes one electron out of that atom's core shell, with the other electrons relaxed and the nuclei held, as in the main line of an X-ray photoelectron spectrum (XPS). It counts from the Fermi level. For a shift from a gas, the clean face's work function is added. A shift is this line less the other, so that a positive one is a higher binding energy. Its initial-state part is the change in the depth of the shell's Kohn–Sham level without a hole, and its final-state part is the rest, which is negative where the hole is better screened. Satellites, multiplets and vibrations are left out.", "method": "Plane-wave PAW DFT in VASP 6.6.1, in r²SCAN, RPBE and PBEsol, all on that one structure, with a cutoff of 450 eV, real-space projectors, Gaussian smearing of 0.15 eV, a Γ-centred 3×3 mesh, and the Coulomb kernel cut off across the vacuum. The PAW files are Ti_sv, N_GW, C and H. Each energy is the difference of two self-consistent total energies, with and without the hole (ΔSCF). The hole is spherical and has no spin, and the rest of the core is frozen. The runs have no spin. The electron goes to the Fermi level. Our own classical correction, for a charge and its mirror image with the calculated dipole, takes out the repulsion of the hole's periodic images. Charges are Bader's, from critic2, and count the hole's own. They're only a rough guide to a shift, since a hole makes its atom's basin swell, and the border between two atoms of one element moves easily. So a species' gain of Bader electrons overstates what the hole draws from the slab, most of all where its atom is bonded to the surface. A bond here is a distance within about 0.4 Å of the sum of two covalent radii.", "scale": "The calculation gives only differences, so each functional is made to match one measured line of each element, which no shift depends on: N 1s at 405.52 eV in NH3 gas (as given by Jana and Herbert, 2023); C 1s at 290.84 eV in CH4 gas (as given by Wang and Chong, 2025); Ti 2p3/2 at 453.8 eV from the Fermi level in titanium (as given by the X-Ray Data Booklet).", "known_errors": "Our lab check was on faces of metals, clean and with atoms or small molecules. r²SCAN missed 19 measured shifts of the substrate's own top atoms by 0.07 eV on average, or 20% of their mean size (RPBE by 0.06 eV and PBEsol by 0.06 eV), and by 0.1 at most, and had the right sign in 15 of the 15 of 0.2 eV or more. It missed 34 binding energies by 0.20 eV on average, or 0.05% (RPBE by 0.26 eV and PBEsol by 0.27 eV), and by 0.7 at most. In a change of those from one species or surface to another it missed by 0.29 eV, or 23% of the changes' mean size. That met our own marks. It had no case like this one, with such a species on this sort of substrate, so these values' errors may be larger. The scale of Ti is set in a metallic crystal, and carries over to other materials less well. On such scales r²SCAN's binding energies of gases were off from measurements by -0.1 to +0.1 eV for Sn, -1.2 to -0.3 eV for Ti, -1.1 to -0.3 eV for Cr, +0.3 to +0.4 eV for Fe and +0.2 to +0.9 eV for Co (at most 0.3%), and no other element was tested. A distance between such a line and another element's has that error too, and shifts between like compounds should be surer. On the molecules by which we chose the PAW files, r²SCAN's shifts differed on average from those of all-electron PySCF, whose whole core relaxes, by 0.04 eV for N (1%; 8 molecules; 0.02 eV in the final-state part alone), 0.05 eV for C (1%; 10 molecules; 0.03 eV in the final-state part alone) and 0.09 eV for Ti (3%; 3 molecules; 0.10 eV in the final-state part alone). In tests on Al, Cu or Ru, a line moved by 0.02 eV on average and 0.07 at most with the holes twice as far apart, at the same coverage (6 holes, in PBEsol); by 0.01 eV on average and 0.02 at most with a finer k-mesh (6 holes, in PBEsol); by 0.04 eV on average and 0.14 at most with a cutoff of 600 eV and exact projectors (6 holes, in r²SCAN). At the top of a tall species the holes' distance moved one by 0.11 eV. No thicker slab of a metal was tested. No shift of a surface species from a free molecule was checked against measurements, and such a one also has the error of the face's vacuum level. The lines are for this coverage, and include the field of the species in the other cells. In three PBEsol tests outside metals, a quarter of the coverage moved a line by 0.14 to 0.37 eV, or 14 to 27% of the species' change to the vacuum level. A line also depends on its structure: bonds 0.02 Å shorter moved one molecule's Hf 4f by 0.22 eV.", "substrate": {"about": "Its own lines are of a hole in a supercell of 128 atoms of the bulk crystal, at the slab's calculated lattice. The scales' crystals have lattices of their own, so even a pure metal's line can differ a little from the one that sets its scale.", "binding_energy_eV": {"Ti 2p3/2": {"r²SCAN": 454.73, "RPBE": 454.75, "PBEsol": 454.76}, "N 1s": {"r²SCAN": 397.22, "RPBE": 397.22, "PBEsol": 397.43}}, "clean_face's_work_function_eV": {"r²SCAN": 2.71, "RPBE": 2.63, "PBEsol": 2.91}, "work_function_with_the_species_in_r²SCAN_eV": 2.16}, "lines": [{"line": "N 1s", "atom": "N1", "which_is": "N in NMe3, bonded to 3 C, and to Ti of the surface", "atoms_like_it_with_itself": 1, "bond_lengths_ang": {"C": [1.47, 1.47, 1.47], "surface Ti": [2.45]}, "height_over_the_clean_face's_outermost_heavy_atom_ang": 2.4, "doubt": "With a hole in every cell the work function is under 2 eV, so the species probably draws too many electrons. In one such test, putting the holes twice as far apart cut those by 30%, and the line by 0.11 eV.", "binding_energy_eV": {"r²SCAN": 401.47, "RPBE": 401.37, "PBEsol": 401.41}, "shifts": [{"from": "the substrate's own line", "eV": {"r²SCAN": 4.25, "RPBE": 4.15, "PBEsol": 3.97}, "initial-state_part_in_r²SCAN_eV": 2.3, "final-state_part_in_r²SCAN_eV": 1.95}, {"from": "free NMe3's N bonded to 3 C", "eV": {"r²SCAN": -0.57, "RPBE": -0.75, "PBEsol": -0.6}, "initial-state_part_in_r²SCAN_eV": 1.57, "final-state_part_in_r²SCAN_eV": -2.14}], "in_r²SCAN": {"bader_charge_without_and_with_the_hole_e": [-1.12, -1.14], "species'_gain_of_bader_electrons_with_the_hole": 0.39, "correction_for_the_hole's_images_already_included_eV": -0.03}}, {"line": "C 1s", "atom": "C2", "which_is": "C in NMe3, bonded to 3 H and N", "atoms_like_it_with_itself": 3, "bond_lengths_ang": {"H": [1.09, 1.09, 1.1], "N": [1.47]}, "height_over_the_clean_face's_outermost_heavy_atom_ang": 2.9, "doubt": "With a hole in every cell the work function is under 2 eV, so the species probably draws too many electrons. In one such test, putting the holes twice as far apart cut those by 30%, and the line by 0.11 eV.", "binding_energy_eV": {"r²SCAN": 287.1, "RPBE": 286.96, "PBEsol": 286.88}, "shifts": [{"from": "free NMe3's C bonded to 3 H and N", "eV": {"r²SCAN": -1.46, "RPBE": -1.64, "PBEsol": -1.5}, "initial-state_part_in_r²SCAN_eV": 0.81, "final-state_part_in_r²SCAN_eV": -2.27}], "in_r²SCAN": {"bader_charge_without_and_with_the_hole_e": [0.27, -0.84], "species'_gain_of_bader_electrons_with_the_hole": 0.56, "correction_for_the_hole's_images_already_included_eV": -0.01}}, {"line": "Ti 2p3/2", "atom": "Ti3", "which_is": "surface Ti bonded to 5 N, and to N of the species", "atoms_like_it_with_itself": 1, "bond_lengths_ang": {"N": [2.08, 2.12, 2.12, 2.12, 2.13], "species N": [2.45]}, "height_over_the_clean_face's_outermost_heavy_atom_ang": -0.1, "binding_energy_eV": {"r²SCAN": 454.91, "RPBE": 454.9, "PBEsol": 454.9}, "shifts": [{"from": "the substrate's own line", "eV": {"r²SCAN": 0.18, "RPBE": 0.14, "PBEsol": 0.15}, "initial-state_part_in_r²SCAN_eV": 0.28, "final-state_part_in_r²SCAN_eV": -0.1}], "in_r²SCAN": {"bader_charge_without_and_with_the_hole_e": [1.86, 1.48], "correction_for_the_hole's_images_already_included_eV": 0.0}}], "agreement_of_the_functionals": {"shifts_whose_sign_they_agree_on": 4, "shifts_whose_sign_they_disagree_on": 0, "their_mean_span": "0.17 eV, or 10% of the shifts' mean size"}, "clean_face's_top_atoms'_binding_energies_in_r²SCAN_eV": ["N bonded to 5 Ti, 0.0 Å deep: 396.83", "Ti bonded to 5 N, 0.2 Å deep: 454.80", "N bonded to 6 Ti, 2.2 Å deep: 397.44", "Ti bonded to 6 N, 2.2 Å deep: 454.55"], "structure": {"about": "In Å, with z along the outward normal. The atoms with lines are numbered, and the rest of the species and the slab's nearest atoms follow.", "cell_ang": [[10.77, 0.0, 0.0], [0.0, 10.77, 0.0], [0.0, 0.0, 21.0]], "atoms": ["N1 0.00 0.00 0.00", "C2 0.47 1.31 0.47", "Ti3 -0.17 -0.03 -2.45", "C 0.95 -1.02 0.46", "C -1.31 -0.27 0.61", "H 1.46 1.50 0.05", "H -0.22 2.09 0.14", "H 0.55 1.33 1.56", "H 0.62 -2.00 0.13", "H 1.03 -1.01 1.56", "H 1.94 -0.81 0.04", "H -2.03 0.48 0.29", "H -1.24 -0.26 1.71", "H -1.67 -1.24 0.29", "N -0.18 -0.03 -4.53", "N 1.91 0.38 -2.41", "N -0.59 2.05 -2.41", "N 0.24 -2.11 -2.41", "N -2.26 -0.45 -2.40", "Ti 1.48 2.46 -2.56", "Ti 2.31 -1.70 -2.56", "Ti 1.88 0.38 -4.55", "Ti -2.23 -0.44 -4.55", "Ti -0.59 2.02 -4.55", "Ti 0.24 -2.09 -4.55", "Ti -2.67 1.62 -2.55", "Ti -1.84 -2.52 -2.55", "Ti -1.01 4.11 -2.56", "Ti 0.65 -4.18 -2.56", "N 4.38 -1.28 -2.39", "N 3.55 2.87 -2.39"]}, "run_times": ["the ground state of a slab in VASP, in PBEsol and then RPBE and then r²SCAN (117 atoms): 3,360 s on 16 vCPUs (AMD EPYC).", "a core hole of a slab in VASP, in PBEsol and then RPBE and then r²SCAN, 3 runs (117 atoms): 2,501 to 4,003 s each on 16 vCPUs (AMD EPYC, Intel Xeon)."]}